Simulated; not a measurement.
{"formula": "Sc2Se3", "space_group": "Immm", "property": "relaxed structure and formation energy", "method": {"name": "r²SCAN", "program": "dft", "known_error": "On compounds other than oxides and halides in our tests, it missed measured formation enthalpies by 0.06 eV per atom and volumes by 1.6% on average. Its competing phases and elements may have used any of our builds. Put on one zero, their energies agreed within 0.13 meV per atom in nine of ten, but about one magnetic run in fifty ended in another state."}, "notes": ["A learned potential took the relaxation's first steps, and DFT finished it. No distortion of lower symmetry was looked for, except any that an order of spins or orbitals brings, so the crystal may be unstable against one.", "The hull is built from a list of measured and predicted phases of these elements, in the same method. Most of those were relaxed by a learned potential and then loosely by DFT, which in a few left the potential's cell as it was.", "In our tests the cohesive energies of 22 transition metals missed by 0.4 eV per atom on average, and a compound carries its elements' errors in proportion.", "A label such as Se1 counts that element's sites, in the structure's order.", "The formation energy is relative to hcp Sc (ferromagnetic in r²SCAN, unlike the real metal; the moments lower that metal by about 40 meV per Sc atom) and trigonal Se."], "values": {"formation_energy_eV_per_atom": -1.943, "energy_above_hull_meV_per_atom": 27, "cohesive_energy_eV_per_atom": 5.07, "band_gap_eV": 0.99, "gap_is_direct": false, "least_direct_gap_eV": 1.57, "density_g_per_cm3": 4.43, "volume_Å3_per_atom": 24.51, "magnetic_order": "none", "dimensions_of_bonding": 3, "is_polar": false, "nearest_neighbours_Å": {"Sc–Se": 2.68}, "neighbours": {"Sc": "6 Se (2 at 2.68 and 4 at 2.71 Å) [ScSe₆ octahedron, angles 87 to 94°]", "Se1": "4 Sc at 2.71 Å", "Se2": "4 Sc (2 at 2.68 and 2 at 2.71 Å)"}, "shortest_distances_of_other_pairs_Å": {"Sc–Sc": 3.82}, "lowest_mixture_of_other_formulas": [{"formula": "Sc5Se8", "space_group": "C2/m", "share_of_atoms": 0.65, "formation_energy_eV_per_atom": -1.818, "structure_is_from": "Alexandria"}, {"formula": "Sc3Se4", "space_group": "C2/m", "share_of_atoms": 0.35, "formation_energy_eV_per_atom": -1.966, "structure_is_by_analogy": true}], "energy_above_that_mixture_meV_per_atom": -73}, "measured": ["Measured on Sc2Se3 (Fddd): band gap 2.13 eV.", "Measured on Sc2Se3 (Fddd): cohesive energy 4.91 eV per atom (heats of formation).", "Measured on Sc2Se3 (Sc2S3 type, orthorhombic, Fddd): density 4.55 g/cm³ (298 K)."], "structure": {"cell": {"a": 3.825, "b": 5.39, "c": 11.889}, "sites": [["Sc", "4i", 0, 0, 0.161], ["Se", "2b", 0, 0.5, 0.5], ["Se", "4j", 0.5, 0, 0.3193]], "relaxed_in": "r²SCAN", "before_relaxation": {"source": "a calculated one from the Materials Project", "space_group": "Immm", "cell": {"a": 3.829, "b": 5.4, "c": 11.893}, "sites": [["Sc", "4i", 0, 0, 0.161], ["Se", "2b", 0, 0.5, 0.5], ["Se", "4j", 0.5, 0, 0.3196]]}}, "notes_on_the_results": {"notes": ["Through its 6 Se, Sc shares edges with 7 Sc, and corners with 4 Sc (Sc–Se–Sc 170 to 180°).", "The crystal lies 27 meV per atom above another structure of this formula, one from the Materials Project in space group Fddd. That structure has a formation energy of −1.970 eV per atom and 24.3 Å³ per atom, and is listed with 20 atoms in its primitive cell. On its own mesh of k-points, that structure's gap is 1.0 eV in r²SCAN (a full calculation, which looks between those k-points, may find it up to 1 eV narrower, or closed). The Materials Project or the COD lists a sample in that space group.", "No moments survive from a start with parallel spins.", "The band gap is indirect, from Γ to the zone-boundary point k = (0, 0, 1). The least direct gap lies at Γ. Here k is in the reciprocal axes of the conventional cell.", "At its size, the gap in r²SCAN is typically 20 to 40% too narrow, by our tests, and can be under half the real one."]}, "run_times": {"relaxation_and_ground_state": ["The learned potential PET-MAD, first guess at the structure, which DFT may not use (5 atoms): 13 s on 4 vCPUs (AMD EPYC).", "r²SCAN single point, 3 runs (5 atoms): from 7 s (384 k-points) to 12 s (320 k-points) on 4 vCPUs (AMD EPYC), summing to 27 s.", "r²SCAN relaxation (5 atoms, 144 k-points, 5 steps): 13 s on 4 vCPUs (AMD EPYC).", "r²SCAN single point with band energies, 2 runs (5 atoms, 200 k-points): 6 s (bands at 14 k-points) and 11 s (bands at 175 k-points) on 4 vCPUs (AMD EPYC).", "Together these used 4.7 vCPU-minutes."]}}